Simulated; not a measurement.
{"formula": "SrMg2F6", "space_group": "P-31m", "property": "orbital make-up of the electronic states", "method": {"name": "r²SCAN, with Löwdin's projections of the states", "program": "our DFT code", "known_error": "In our tests on 61 crystals, our DFT code and VASP agreed within 0.05 eV on a centre and 1 point on a share nine times in ten, but another choice of orbitals often changes a share by 10 to 60% of itself, and typically moves a centre by 0.1 eV, or by 0.3 for an early metal's d and 0.7 for a metal's p."}, "notes": ["Our DFT code projects the states on free atoms' orbitals, made orthogonal by Löwdin's method, and our own script averages over energy, so counts and shares are approximate.", "A shell's centre is the mean energy of the middle 80% of its filled states, over all its element's atoms, and its marks are the means around their 10% and 90% points. Its count includes its share of the bonds, so a formally empty shell has one too.", "What a shell has below the lowest energy that is counted, as in the 2s bands of N, O and F, is left out, so its count can be short.", "Energies are from the valence-band top, and states are counted down to −12 eV. A shell may have gaps between its marks, so its centre is a mean and needn't be a level. Weight in a distant band can pull a mark far out, and the centre too.", "The shares of the highest filled and the lowest empty state are means over any states that are degenerate with them. Those within 0.3 eV can differ, since a flatter band nearby can outweigh that state.", "The empty d shell of Sr is projected on for the shares, and not for the counts.", "The d shell of Sr is wide enough to take in part of the neighbours' states, so its weight in the filled states can be too high.", "The remaining notes are on the crystal's structure and ground state.", "The gap of a halide in r²SCAN is typically 25 to 35% too narrow, by our tests."], "caution": "Some of these results are doubtful; see the notes after them.", "values": {"filled_shells": {"F 2p": {"electrons_per_atom": 5.8, "centre_eV": -0.99, "lower_mark_eV": -2.2, "upper_mark_eV": -0.2}}, "shares_within_0.3_eV_of_the_valence_band_top_percent": {"F 2p": 99, "the rest": 1}, "shares_within_0.3_eV_of_the_conduction_band_bottom_percent": {"F 2p": 1, "Sr 4d": 1, "the rest": 98}, "shares_of_the_highest_filled_state_percent": {"F 2p": 99}, "shares_of_the_lowest_empty_state_percent": {"the rest": 100}}, "structure": {"cell": {"a": 5.227, "c": 5.181}, "sites": [["Sr", "1a", 0, 0, 0], ["Mg", "2d", "1/3", "2/3", 0.5], ["F", "6k", 0.3681, 0, 0.2904]], "relaxed_in": "r²SCAN", "starting_structure": "a calculated one from the Alexandria database"}, "ground_state": {"method": "r²SCAN", "program": "our DFT code", "energy_above_hull_meV_per_atom": 21, "magnetic_order": "none"}, "notes_on_the_results": {"notes": ["The rest of the states lies in shells that aren't named, such as most elements' outer s, or in no orbital, as between the atoms. At the conduction-band bottom it is so large that the named shells are a poor description. Most metals' empty p shells aren't projected on, so their neighbours' counts and shares take in part of that weight."]}, "run_times": {"this_property": ["Our DFT code, r²SCAN single point with density of states, 2 runs (9 atoms, 180 k-points, 1,584-point k-mesh for the density of states): 6 s each on 16 vCPUs (AMD EPYC).", "Of these, the runs added for the analysis of the shells (methods run: r²SCAN) used 96 vCPU-seconds.", "Of these, the runs added for the analysis of the band edges (methods run: r²SCAN) used 96 vCPU-seconds.", "A calculation may also rest on runs that weren't added for it."]}}